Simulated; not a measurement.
{"formula": "TaNi6Zn", "space_group": "P-6m2", "property": "plasma frequency and Fermi velocity", "method": {"name": "r²SCAN", "program": "The DFT code and BoltzTraP2 26.3.1", "known_error": "In our tests on 28 metals, its plasma frequencies missed the measured ones by 13% in the median and were mostly too high, most of all in the magnets Fe and FeSn, at 1.7 and 2.6 times the measured."}, "notes": ["BoltzTraP2 interpolated the bands from 444 irreducible k-points. The sums over the Fermi surface are at 300 K, without spin–orbit coupling. The plasma frequency is Drude's, unscreened. All electrons are taken to have one mean free path λ, which isn't calculated. Correlations that make electrons heavier are left out."], "structure": {"cell": {"a": 5.1, "c": 4.09}, "sites": [["Ta", "1a", 0, 0, 0], ["Ni", "3j", 0.5017, 0.4983, 0], ["Ni", "3k", 0.8276, 0.1724, 0.5], ["Zn", "1d", "1/3", "2/3", 0.5]], "relaxed_in": "r²SCAN", "starting_structure": "a calculated one, made by putting other elements into a structure from the Materials Project or the Crystallography Open Database and relaxing it with the learned potential PET-OMat"}, "values": {"plasma_frequency_eV": 2.54, "rms_fermi_velocity_1e5_m_per_s": 2.86, "resistivity_times_mean_free_path_1e-16_ohm_m2": 23.8, "lowest_plasma_frequency_eV": 2.22, "highest_plasma_frequency_eV": 3.08, "resistivity_times_mean_free_path_along_best_axis_1e-16_ohm_m2": 14.5, "resistivity_times_mean_free_path_along_worst_axis_1e-16_ohm_m2": 35.0}, "ground_state": {"method": "r²SCAN", "program": "dft", "energy_above_hull_meV_per_atom": 73, "magnetic_order": "none"}, "notes_on_the_results": {"notes": ["The plasma frequency is 2.22 eV in the ab plane and 3.08 along c, with a root mean square of 2.54. On their own k-mesh, these sums have 0.35 states per eV and atom at the Fermi level.", "The resistivity times λ is 35.0 × 10⁻¹⁶ Ω m² in the ab plane and 14.5 along c, with a harmonic mean of 23.8.", "The remaining notes are on the crystal's structure and ground state.", "The crystal lies 73 meV per atom above another structure of this formula, one built by analogy with a form of NbNi₆Zn, in space group P4/mmm."]}, "run_times": {"this_property": ["r²SCAN single point with band energies, 2 runs (8 atoms, 640 k-points): 20 s (bands at 84 k-points) and 28 s (bands at 189 k-points) on 4 vCPUs (AMD EPYC).", "r²SCAN single point with band energies, 3 runs (8 atoms, 640 k-points): from 13 s to 17 s (both of those: bands at 320 k-points) on 16 vCPUs (AMD EPYC), summing to 46 s.", "BoltzTraP2, band interpolation and Boltzmann transport, 3 runs (8 atoms, 8 bands): from 4 s (84 irreducible k-points) to 5 s (444 irreducible k-points) on 4 vCPUs (AMD EPYC), summing to 13 s.", "Together these used 16 vCPU-minutes."]}}